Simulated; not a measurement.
{"material": "amorphous SiO₂/largely crystalline HfO₂ with an oxide layer of 50% Ra and 50% Yb", "family": "dipole layers between amorphous silica and largely crystalline hafnia", "design": {"dopant": "Yb", "codopant": "Ra", "share": 50}, "added_cations_1e14_per_cm2": {"Ra": 3.63, "Yb": 3.63}, "method": "Learned potentials made this structure. NEP89 quenched the two films, and PET-MAD relaxed them, and then, with every mass set to 25 u, melted the middle of the stack at 5000 K, held it at 3200 K for 4.5 ps, cooled it to 1400 K in 9 ps and then to 100 K, and relaxed it. r²SCAN in VASP at 420 eV (PAW, Γ point, dipole correction) then relaxed it for up to 12 steps, towards 0.12 eV/Å. Atoms tagged 0 stayed where the potentials put them, and those tagged 2 moved as one body. A threshold shift is the vacuum step of a blank, which is the same stack with a layer of HfO₂, less this stack's. The learned potential is poor for open 4f shells, so it melted Lu in place of Yb, and only the DFT relaxation tells the two apart. There Yb is trivalent, with its 4f electrons held in the core, so their levels are left out of the gap. Our DFT code has no PAW file of Eu, Gd or Yb with 4f in the core, so VASP calculated these cells. The undoped ones are our DFT code's.", "check_against_measurements": "This method missed its check: for six elements, differences between mean shifts were 0.32 V off, where 0.25 was allowed and predicting no change gives 0.44. That supports a large change's direction, and not its size. The other quantities are unchecked. No measured shift was compared for Ra. No measured shift was compared for Yb.", "limits": "There is no silicon channel, gate metal or fixed charge, and the layer was put at the interface by hand. The potentials have no explicit long-range electrostatics. PET-MAD's energies favour large dipoles more than r²SCAN's do, so it probably exaggerates differences between layers. The slab's free faces can set its gap. The melt's height is fixed by an assumed volume for each oxide, which the added thickness mostly repeats.", "note": "This is one small glass. Its step scatters from glass to glass by 0.6 to 1.2 V, depending on the layer, so only the mean of many is a prediction. A state's shares are of its weight inside VASP's PAW spheres, and another division would give other shares.", "zero_of_the_shifts": "The blank only adds HfO₂ to HfO₂, which should shift nothing, yet its vacuum step lies 0.26 ± 0.05 V from that of the stack with no layer, for an unknown cause. So the zero of these shifts is unsure by about that much, and those from the blank were mostly more negative than the measured ones.", "threshold_shift_of_all_cells_V": {"mean": -0.791, "standard_error": 0.085, "cells": 128, "mean_from_the_stack_with_no_layer": -0.526}, "r2SCAN": {"vacuum_step_hafnia_less_silica_eV": 0.449, "slab_gap_eV": 3.613, "highest_filled_state_shares": {"O": 0.95, "Si": 0.0, "Hf": 0.05, "Yb": 0.0, "Ra": 0.0}, "lowest_empty_state_shares": {"O": 0.52, "Si": 0.39, "Hf": 0.0, "Yb": 0.04, "Ra": 0.05}, "threshold_shift_V": -1.998, "largest_force_left_eV_per_angstrom": 0.297, "dopants": {"Ra": {"effective_coordination_number": 5.87, "oxygen_bond_angstrom": 2.803, "share_of_its_oxygens_on_Si": 0.46, "share_of_its_oxygens_on_Hf": 0.5}, "Yb": {"effective_coordination_number": 4.79, "oxygen_bond_angstrom": 2.165, "share_of_its_oxygens_on_Si": 0.5, "share_of_its_oxygens_on_Hf": 0.44}}, "Si_O_Si_bridges": 43, "oxygens_on_one_Si": 10, "O_O_bonds": 0}, "structure_from_the_learned_potentials": {"cell_angstrom": [10.5, 10.5, 30.0], "elements": "O O Si O O O O O O O Si O O O Si Si O O Si Si O O Si Si O O Si O Si Si O Si Si Si Si Si O Si Si O Si O Si O O O O O Si O O O O O O Si O O O O O O O Si O O Si O O O O O Hf O O Hf O O O O O Hf Hf Hf O Hf O O O O Hf O O O Hf O O Hf Hf O O O O O O O Hf O O O Hf Hf Hf O O O O O O O O Hf O O O Hf Hf Hf O Hf O Hf O O Hf O O O O Hf Hf Hf O O O Yb Yb O O O O Ra Ra O O Ra O O O Yb Ra Yb", "tags": "010111010010110100001001011111000111000000000101000011110111110111111000211212212211112222212211112211211212211121122121221121121222211211221221111111111111111111", "positions_angstrom": [[8.918, 8.432, 8.655], [1.812, 8.801, 12.506], [9.775, 1.052, 7.422], [8.319, 0.263, 10.836], [9.953, 6.101, 9.987], [0.832, 0.431, 11.263], [4.837, 8.443, 8.253], [8.843, 5.745, 14.643], [6.283, 1.078, 8.869], [0.777, 1.049, 6.834], [7.792, 9.407, 11.703], [5.702, 6.305, 5.825], [1.898, 1.888, 9.619], [4.636, 6.469, 10.187], [7.134, 6.383, 6.697], [1.913, 7.216, 13.065], [3.78, 4.45, 5.57], [2.109, 9.531, 5.709], [1.842, 8.138, 6.551], [5.511, 2.351, 8.223], [8.491, 8.037, 11.144], [2.535, 3.349, 7.524], [4.111, 5.93, 6.221], [9.594, 4.557, 10.494], [6.579, 3.515, 8.001], [0.467, 6.497, 13.387], [0.397, 1.597, 10.154], [4.221, 4.564, 11.99], [9.924, 5.192, 13.597], [9.582, 7.719, 9.989], [4.159, 5.885, 7.844], [8.142, 3.76, 7.723], [2.794, 3.078, 9.093], [6.502, 2.344, 12.979], [3.505, 5.512, 10.895], [3.199, 2.355, 17.097], [8.94, 2.442, 7.122], [2.239, 0.499, 6.407], [9.228, 8.556, 7.065], [8.087, 7.658, 6.295], [5.133, 6.892, 8.688], [8.111, 5.044, 6.698], [3.501, 2.99, 6.259], [4.367, 2.756, 9.292], [4.866, 2.257, 6.749], [0.404, 1.123, 14.745], [2.849, 6.98, 5.902], [6.676, 4.015, 12.996], [3.508, 9.333, 8.583], [3.264, 0.193, 7.689], [6.653, 6.576, 8.239], [2.259, 8.384, 8.12], [4.73, 5.042, 14.602], [2.502, 6.434, 11.754], [0.203, 3.974, 14.386], [1.57, 9.428, 11.006], [0.204, 7.961, 6.607], [2.613, 4.47, 9.981], [6.389, 1.881, 11.422], [7.978, 9.497, 13.273], [6.246, 9.695, 11.028], [1.401, 6.574, 16.92], [8.663, 4.085, 9.234], [6.759, 0.658, 10.419], [2.986, 9.595, 10.152], [9.358, 4.774, 12.095], [5.076, 4.217, 13.312], [10.472, 3.091, 10.692], [7.464, 1.652, 14.011], [9.102, 10.183, 6.812], [2.8, 1.732, 5.477], [9.939, 0.973, 9.041], [10.261, 8.107, 24.097], [5.092, 0.04, 20.796], [2.774, 3.577, 16.145], [6.761, 2.859, 24.099], [3.207, 7.821, 18.75], [1.514, 4.152, 24.471], [3.261, 1.383, 22.71], [1.461, 8.005, 20.558], [10.26, 9.358, 22.513], [3.261, 2.857, 24.097], [5.1, 1.261, 19.08], [10.21, 9.124, 20.363], [4.979, 6.531, 17.01], [8.474, 6.527, 19.18], [8.511, 1.713, 24.523], [3.261, 6.634, 22.711], [6.762, 6.633, 22.711], [8.51, 9.402, 24.471], [8.512, 5.521, 22.998], [4.968, 8.012, 20.609], [10.262, 6.636, 22.707], [1.51, 1.711, 24.521], [1.486, 1.273, 19.292], [4.939, 5.265, 20.829], [10.344, 0.036, 18.868], [10.268, 3.904, 20.356], [3.261, 8.108, 24.098], [5.011, 1.711, 24.523], [1.484, 0.001, 20.884], [10.211, 5.263, 18.875], [10.261, 1.385, 22.711], [8.572, 2.711, 20.418], [8.49, 7.989, 20.638], [5.012, 6.961, 24.523], [4.943, 6.566, 19.109], [6.76, 9.357, 22.515], [10.26, 4.108, 22.517], [2.737, 7.242, 14.442], [6.755, 9.165, 20.391], [8.566, 1.306, 18.891], [6.762, 8.106, 24.098], [6.703, 7.777, 18.854], [8.504, 5.215, 20.847], [5.007, 4.152, 24.472], [8.508, 4.153, 24.473], [3.209, 2.649, 18.728], [6.761, 1.384, 22.711], [6.78, 2.491, 18.69], [8.514, 6.961, 24.523], [5.011, 0.271, 22.998], [8.48, 0.034, 20.714], [1.52, 5.283, 20.8], [3.261, 4.108, 22.513], [3.261, 3.983, 20.396], [6.779, 3.823, 20.38], [1.51, 0.272, 22.996], [3.21, 5.283, 18.808], [5.011, 5.522, 22.999], [5.01, 9.402, 24.471], [8.51, 0.272, 22.998], [6.761, 4.106, 22.515], [6.747, 10.452, 18.699], [3.238, 9.109, 20.388], [1.509, 9.402, 24.469], [1.826, 1.411, 17.086], [6.698, 5.209, 18.941], [3.261, 9.356, 22.514], [10.261, 2.857, 24.099], [1.456, 6.569, 19.067], [1.51, 5.522, 22.999], [1.51, 6.961, 24.523], [10.395, 2.576, 18.624], [3.236, 0.074, 18.962], [8.979, 0.259, 14.76], [3.25, 5.763, 16.072], [1.523, 2.756, 20.646], [4.582, 1.54, 16.967], [10.188, 7.778, 18.724], [9.624, 8.96, 15.765], [1.999, 2.445, 13.186], [6.899, 4.24, 16.308], [0.483, 8.496, 10.277], [8.205, 6.49, 17.144], [6.614, 8.587, 16.428], [4.888, 2.543, 13.502], [8.834, 1.474, 16.728], [4.994, 2.735, 20.502], [9.905, 6.946, 16.114], [1.827, 9.402, 16.25], [0.133, 2.575, 16.305]]}, "structure_after_r2SCAN": {"cell_angstrom": [10.5, 10.5, 30.0], "elements": "O O Si O O O O O O O Si O O O Si Si O O Si Si O O Si Si O O Si O Si Si O Si Si Si Si Si O Si Si O Si O Si O O O O O Si O O O O O O Si O O O O O O O Si O O Si O O O O O Hf O O Hf O O O O O Hf Hf Hf O Hf O O O O Hf O O O Hf O O Hf Hf O O O O O O O Hf O O O Hf Hf Hf O O O O O O O O Hf O O O Hf Hf Hf O Hf O Hf O O Hf O O O O Hf Hf Hf O O O Yb Yb O O O O Ra Ra O O Ra O O O Yb Ra Yb", "tags": "010111010010110100001001011111000111000000000101000011110111110111111000211212212211112222212211112211211212211121122121221121121222211211221221111111111111111111", "positions_angstrom": [[8.918, 8.432, 8.655], [1.754, 8.896, 12.449], [9.775, 1.052, 7.422], [8.253, 0.234, 10.849], [10.005, 6.13, 9.864], [0.807, 0.479, 11.232], [4.837, 8.443, 8.253], [8.921, 5.614, 14.543], [6.283, 1.078, 8.869], [0.777, 1.049, 6.834], [7.705, 9.341, 11.656], [5.702, 6.305, 5.825], [1.904, 1.881, 9.594], [4.651, 6.435, 10.174], [7.134, 6.383, 6.697], [1.87, 7.297, 12.906], [3.78, 4.45, 5.57], [2.109, 9.531, 5.709], [1.842, 8.138, 6.551], [5.511, 2.351, 8.223], [8.517, 8.018, 11.138], [2.535, 3.349, 7.524], [4.111, 5.93, 6.221], [9.632, 4.604, 10.425], [6.579, 3.515, 8.001], [0.412, 6.616, 13.212], [0.396, 1.638, 10.137], [3.98, 4.577, 11.98], [9.988, 5.234, 13.423], [9.607, 7.728, 9.974], [4.159, 5.885, 7.844], [8.142, 3.76, 7.723], [2.794, 3.078, 9.093], [6.458, 2.459, 12.789], [3.418, 5.556, 10.826], [3.106, 2.497, 16.674], [8.94, 2.442, 7.122], [2.239, 0.499, 6.407], [9.228, 8.556, 7.065], [8.087, 7.658, 6.295], [5.133, 6.892, 8.688], [8.111, 5.044, 6.698], [3.501, 2.99, 6.259], [4.367, 2.756, 9.292], [4.866, 2.257, 6.749], [0.3, 1.234, 14.435], [2.849, 6.98, 5.902], [6.58, 4.122, 12.622], [3.508, 9.333, 8.583], [3.264, 0.193, 7.689], [6.653, 6.576, 8.239], [2.259, 8.384, 8.12], [4.83, 5.213, 14.44], [2.396, 6.578, 11.524], [0.386, 4.035, 14.02], [1.536, 9.496, 10.959], [0.204, 7.961, 6.607], [2.57, 4.503, 9.888], [6.2, 1.81, 11.322], [7.706, 9.465, 13.228], [6.207, 9.594, 10.876], [1.346, 6.744, 16.575], [8.663, 4.085, 9.234], [6.705, 0.6, 10.39], [2.975, 9.64, 10.131], [9.303, 4.876, 11.967], [5.045, 4.319, 13.178], [10.512, 3.15, 10.629], [7.551, 1.829, 13.707], [9.102, 10.183, 6.812], [2.8, 1.732, 5.477], [9.939, 0.973, 9.041], [10.118, 8.331, 23.612], [4.956, 0.276, 20.337], [2.734, 3.703, 15.688], [6.618, 3.084, 23.614], [3.053, 8.022, 18.364], [1.371, 4.377, 23.986], [3.118, 1.608, 22.224], [1.314, 8.238, 20.13], [10.116, 9.583, 22.028], [3.118, 3.082, 23.612], [4.991, 1.468, 18.642], [10.083, 9.341, 19.903], [4.867, 6.788, 16.685], [8.302, 6.765, 18.767], [8.368, 1.938, 24.038], [3.118, 6.859, 22.226], [6.619, 6.858, 22.226], [8.366, 9.627, 23.986], [8.368, 5.746, 22.513], [4.825, 8.265, 20.182], [10.119, 6.861, 22.222], [1.367, 1.936, 24.036], [1.356, 1.491, 18.843], [4.782, 5.489, 20.384], [10.225, 0.252, 18.424], [10.142, 4.125, 19.88], [3.118, 8.332, 23.613], [4.868, 1.936, 24.038], [1.346, 0.23, 20.424], [10.064, 5.482, 18.409], [10.117, 1.61, 22.226], [8.459, 2.946, 19.947], [8.371, 8.241, 20.191], [4.868, 7.186, 24.038], [4.838, 6.804, 18.718], [6.617, 9.582, 22.03], [10.117, 4.333, 22.032], [2.78, 7.27, 14.201], [6.621, 9.396, 19.931], [8.429, 1.5, 18.464], [6.619, 8.331, 23.613], [6.568, 7.984, 18.482], [8.379, 5.434, 20.396], [4.864, 4.377, 23.987], [8.364, 4.378, 23.988], [3.111, 2.844, 18.285], [6.618, 1.609, 22.226], [6.657, 2.696, 18.277], [8.37, 7.186, 24.038], [4.868, 0.496, 22.513], [8.353, 0.27, 20.261], [1.392, 5.5, 20.331], [3.118, 4.332, 22.028], [3.144, 4.19, 19.924], [6.656, 4.026, 19.937], [1.367, 0.497, 22.511], [3.103, 5.471, 18.327], [4.868, 5.747, 22.514], [4.867, 9.626, 23.986], [8.366, 0.497, 22.513], [6.618, 4.331, 22.03], [6.63, 10.676, 18.269], [3.097, 9.333, 19.944], [1.366, 9.627, 23.984], [1.72, 1.594, 16.672], [6.567, 5.422, 18.546], [3.118, 9.581, 22.029], [10.118, 3.082, 23.614], [1.33, 6.781, 18.664], [1.367, 5.747, 22.514], [1.367, 7.186, 24.038], [10.286, 2.798, 18.182], [3.101, 0.279, 18.524], [8.936, 0.361, 14.554], [3.192, 5.861, 15.846], [1.403, 2.987, 20.174], [4.477, 1.668, 16.54], [10.075, 7.975, 18.282], [9.654, 9.063, 15.409], [2.17, 2.406, 13.049], [6.892, 4.383, 16.032], [0.48, 8.558, 10.199], [8.036, 6.739, 16.769], [6.463, 8.658, 15.926], [4.91, 2.651, 13.453], [8.723, 1.658, 16.365], [4.864, 2.964, 20.041], [9.843, 7.077, 15.9], [1.782, 9.505, 16.029], [0.046, 2.734, 15.893]]}, "run_times": ["melt and quench of 2 cells with the learned potential PET-MAD, 64 runs (162 atoms): 2,057 to 6,083 s each on 4 vCPUs (AMD EPYC, Intel Xeon).", "r²SCAN relaxation in VASP, 128 runs (162 atoms): 1,213 to 7,098 s each on 16 vCPUs (AMD EPYC, Intel Xeon).", "HSE06 single point in VASP, 4 runs (162 atoms): 1,849 to 2,240 s each on 16 vCPUs (AMD EPYC, Intel Xeon)."]}